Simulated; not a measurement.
{"formula": "MnIn2Cr2S6", "space_group": "C2/m", "property": "magnetic moments under pressure", "method": {"name": "r²SCAN, from cells of slightly less and more volume with the shape and atoms relaxed, at 0 K", "program": "dft", "known_error": "In our tests of r²SCAN on three strongly magnetic metals, the net moment's fall with pressure was within 12% of the measured one in two of them, but three times too small in YFe₂, and in 29 crystals whose d ln m/d ln V was 1 or more, another meta-GGA found no magnetic order in half, and typically differed by a factor of two in the rest."}, "notes": ["The remaining notes are on the crystal's structure and ground state.", "Without a U, r²SCAN can turn an insulating sulfide or selenide with moments into a metal, as r²SCAN did GaV₄S₈ in our tests, though most such metals had no gap in HSE06 either.", "r²SCAN can give a metal moments that are too large, or that the real one lacks, and can choose the wrong order."], "caution": "The crystal's structure or ground state is in some doubt; see the notes after the results.", "values": {"log_moment_slope_with_log_volume": 0.21, "hydrostatic_bulk_modulus_GPa": 68.9}, "structure": {"cell": {"a": 6.303, "b": 10.902, "c": 6.582, "beta": 108.51}, "sites": [["Mn", "2a", 0, 0, 0], ["In", "4h", 0, 0.1669, 0.5], ["Cr", "4g", 0, 0.3343, 0], ["S", "4i", 0.2627, 0, 0.7805], ["S", "8j", 0.2384, 0.1754, 0.2192]], "relaxed_in": "r²SCAN", "starting_structure": "a calculated one from the Alexandria database"}, "ground_state": {"method": "r²SCAN", "program": "dft", "energy_above_hull_meV_per_atom": 120, "magnetic_order": "antiferromagnetic"}, "notes_on_the_results": {"notes": ["With 2% less and more volume (steps of 0.02 in ln V), and the shape and atoms relaxed, in the same magnetic order, the pressure changes by +1.45 and −1.31 GPa, which is a bulk modulus of 68.9 GPa. Each 1% of volume changes a by 0.29%, b by 0.37% and c by 0.35%, and the angles too.", "The integral of the spin density's size, which is 1.12 μB per atom, changes by −0.45% when squeezed and by +0.41% when stretched, so d ln m/d ln V is 0.21.", "The remaining notes are on the crystal's structure and ground state.", "In its magnetic order, a distortion strains the crystal by up to 0.2% and shifts atoms by up to 0.02 Å, which is averaged out in the structure that is given."]}, "run_times": {"this_property": ["r²SCAN relaxation in a fixed cell, 9 runs (22 atoms, 224 k-points, spin-polarised): from 53 s (3 steps) to 2.1 min (4 steps) on 16 vCPUs (AMD EPYC), summing to 14 min."]}}